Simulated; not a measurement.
{"formula": "CeZnF6", "space_group": "R-3", "property": "effective masses", "method": {"name": "r²SCAN without spin–orbit coupling or phonons, as the bare bands' conductivity masses, averaged over each edge's carriers at 300 K", "program": "The DFT code and BoltzTraP2 26.3.1"}, "notes": ["A carrier's mass is the harmonic mean over directions.", "The distance to the next band is the least at one k-point, among the states within 0.1 eV of the edge.", "Values are capped at 50 mₑ. A heavier mass is only rough, and the interpolation's noise can make it far too light.", "Coordinates of k are in the reciprocal axes of the conventional cell.", "The remaining notes are on the crystal's structure and ground state.", "The gap of a halide in r²SCAN is typically 25 to 35% too narrow, by our tests."], "caution": "Some of these results are doubtful; see the notes after them.", "structure": {"cell": {"a": 5.422, "c": 14.686}, "sites": [["Ce", "3a", 0, 0, 0], ["Zn", "3b", 0, 0, 0.5], ["F", "18f", 0.0157, 0.3868, 0.2471]], "relaxed_in": "r²SCAN", "starting_structure": "a calculated one, made by putting other elements into a structure from the Materials Project or the Crystallography Open Database and relaxing it with the learned potential PET-OMat"}, "values": {"electron_mass_mₑ": "over 50", "electron_masses_by_direction_mₑ": {"in the ab plane": "over 50", "along c": "over 50"}, "electron_density_of_states_mass_mₑ": "over 50", "conduction_bottom_at": "zone-boundary point k = (0.5, 0, 0.5)", "distance_to_the_next_conduction_band_eV": 0.2, "hole_mass_mₑ": 3.2, "hole_masses_by_direction_mₑ": {"in the ab plane": 4.3, "along c": 2.2}, "hole_density_of_states_mass_mₑ": 15, "effective_density_of_valence_states_at_300_K_per_cm3": 1.4e+21, "valence_top_at": "zone-boundary point k = (0.5, 0, 0.5)", "distance_to_the_next_valence_band_eV": 0.0}, "ground_state": {"method": "r²SCAN", "program": "dft", "energy_above_hull_meV_per_atom": 37, "magnetic_order": "none"}, "notes_on_the_results": {"notes": ["Electrons, whose edge lies at the zone-boundary point k = (0.5, 0, 0.5): 17000 mₑ in the ab plane and 35000 along c, with a harmonic mean of 20000. Their density-of-states mass, with all bands and valleys, is 72 mₑ. At the edge's own wavevector, the next band lies 0.24 eV higher. Among the states within 0.1 eV of the edge, that vertical distance falls to about 0.20 eV.", "The gap of these bands, 2.44 eV, is well under HSE06's with spin–orbit coupling, 4.40, so their edges may be other states than the real ones, or have other shapes.", "The conduction band may be cerium's 4f, which r²SCAN misplaces.", "The remaining notes are on the crystal's structure and ground state.", "The crystal's relaxation moved far from the starting structure."], "on_the_method": {"known_error": "We have no test on bands as narrow as its electrons' and holes', whose masses depend strongly on the functional, and whose real carriers often hop as small polarons."}}, "run_times": {"this_property": ["r²SCAN single point with band energies, 2 runs (8 atoms, 98 k-points): 8 s (bands at 1 k-point) and 13 s (bands at 74 k-points) on 4 vCPUs (Intel Xeon).", "r²SCAN single point with band energies, 4 runs (8 atoms, 98 k-points): from 9 s (bands at 272 k-points) to 15 s (bands at 320 k-points) on 16 vCPUs, summing to 47 s.", "BoltzTraP2, band interpolation and Boltzmann transport (8 atoms, 6 bands, 613 irreducible k-points): 10 s on 4 vCPUs (Intel Xeon).", "Together these used 15 vCPU-minutes."]}}